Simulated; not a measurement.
{"material": "P-3m1 SnSe₂(0001) on Pnma TlF₃(101)", "family": "junctions of semiconductors and insulators", "design": {"substrate": "TlF3", "film": "SnSe2", "fit": 1}, "method": "One abrupt interface between two stoichiometric slabs in vacuum, at 0 K, with the film strained to the substrate. Indices are on the axes of each space group's standard setting. Each crystal was relaxed beforehand in r²SCAN+rVV10 in VASP. The learned potential PET-MAD ranked its faces and endings, and with D3 chose the arrangement, and but for magnetic metals and some other magnets set the film's thinning and inner displacements and each slab's far face, which DFT holds as they are. r²SCAN+rVV10 in our DFT code (PAW, 480 eV, dipole correction) relaxed up to 6 Å on each side of the interface, and the same atoms of each slab alone, for up to three pairs of endings. The values are those of the pair with the highest work of separation less the cost of its two cuts, which is the potential's less what the bare slabs gain in DFT. Band edges are those of the unstrained bulk crystals in HSE06, plus any spin–orbit shift from r²SCAN in VASP, lined up by the atoms' potentials in each slab's middle, and followed to the interface along any field there.", "check_against_measurements": {"summary": "The valence offsets were compared with published measurements on 103 pairs, whatever face was measured, and the conduction offsets on 40, many of them derived from measured gaps. They were 0.91 and 0.93 eV off (root mean square). Half of the valence offsets were within 0.38 eV, but 19 missed by over 1 eV, and the worst by 3.9 eV. Sorted afterwards, those with a face that is said to be made neutral by a partly filled plane, or with a warning of a field, did no better than predicting no change, and those with a gap of over 6 eV were about 1.2 eV off. The work and the dipole are unchecked. About a fifth of the library was added after this comparison: most of its magnets, ordered alloys and semimetals, every crystal of over 24 atoms, and those with Pr, Nd or a noble gas.", "properties": {"valence offset": {"bar": "missed, with a mean error in a change of 0.92 eV, against a bar of 0.35 and 1.76 for predicting no change", "least_change_taken_as_resolved": "0.95 eV"}, "conduction offset": {"bar": "missed, with a mean error in a change of 0.70 eV, against a bar of 0.35 and 1.42 for predicting no change", "least_change_taken_as_resolved": "0.95 eV"}}}, "warnings": ["Nothing tests how far the two crystals would react in time, or whether this interface could be grown. Other faces, endings or oxygen contents can give very different values."], "caution": "Some of these results are doubtful; see the notes after them.", "substrate": {"formula": "TlF3", "space_group": "Pnma", "lattice_lengths_A": [5.979, 6.957, 4.694], "face": "(101)", "cells_in_the_ending": 1, "outer_planes_before_relaxing": "F, F₃ at 1.0 Å, Tl at 1.5 Å, TlF₂ at 2.0 Å (the cut goes through a plane of F₂, and leaves it partly filled, with F)", "on_the_relaxed_bare_face": "each element's outermost atom lies at a depth of 0.0 Å for F and 1.4 Å for Tl", "hse06_gap_eV": 3.24, "r2scan_rvv10_gap_without_spin_orbit_coupling_eV": 1.88, "spin_orbit_coupling_included": true, "bare_ionisation_energy_eV": 10.98, "bare_electron_affinity_eV": 7.74}, "film": {"formula": "SnSe2", "space_group": "P-3m1", "lattice_lengths_A": [3.835, 3.835, 6.22], "face": "(0001)", "cells_in_the_ending": 1, "outer_planes_before_relaxing": "Se, Sn at 1.6 Å", "on_the_relaxed_bare_face": "each element's outermost atom lies at a depth of 0.0 Å for Se and 1.5 Å for Sn", "note": "The lattice lengths are the unstrained crystal's, and the bare levels the strained film's.", "hse06_gap_eV": 1.27, "r2scan_rvv10_gap_without_spin_orbit_coupling_eV": 0.89, "spin_orbit_coupling_included": true, "bare_ionisation_energy_eV": 6.51, "bare_electron_affinity_eV": 5.24}, "fit": "4 cells of SnSe₂(0001) on 1 of TlF₃(101), with [1-100] along [010], in 52.9 Å² and 128 atoms; the film is strained by +4.8% and −0.9% in the plane and −1.5% along its normal", "values": {"valence_offset_eV": 3.03, "conduction_offset_eV": 1.06, "work_of_separation_J_per_m2": 0.37, "shortest_distance_across_A": 2.8, "interface_dipole_eV": -1.44, "alignment": "staggered (type II), with the lower conduction edge in TlF₃ and the higher valence edge in SnSe₂"}, "standard_errors": {"valence_offset_eV": 0.2, "conduction_offset_eV": 0.2, "interface_dipole_eV": 0.2}, "definitions": {"valence_offset_eV": "The film's valence edge less the substrate's.", "conduction_offset_eV": "The film's conduction edge less the substrate's.", "work_of_separation_J_per_m2": "The energy to part the interface into two relaxed slabs, with the film still strained.", "shortest_distance_across_A": "The shortest distance between an atom of the substrate and one of the film.", "interface_dipole_eV": "How far joining raises the film's levels against the substrate's, from where a common vacuum level puts them.", "standard_errors": "Rough allowances for tied endings, a field in a slab, charge in r²SCAN's bands or a semimetal's gap on the k-mesh. They aren't statistical, and leave out the method's own error."}, "search": ["the learned potential PET-MAD, with D3's dispersion, relaxed 32 placings, and has a work of separation of 0.43 J/m² for this one", "TlF₃ ends, before relaxing and in one cell of its face, in F, F₃ at 1.0 Å, Tl at 1.5 Å, TlF₂ at 2.0 Å (the cut goes through a plane of F₂, and leaves it partly filled, with F)", "SnSe₂ ends, before relaxing and in one cell of its face, in Se, Sn at 1.6 Å"], "other_endings": [], "bonding": "shortest distance across 2.80 Å (Se–F, the film's atom first); contacts within 1.17 times their covalent radii and 0.7 Å of both atoms' shortest: none", "structure": {"cell_A": [[6.957, 0.0, 0.0], [0.0, 7.602, 0.0], [0.0, 0.0, 56.0]], "symbols": "F F F F Tl Tl F F F F Tl Tl F F F F F F F F Tl Tl F F F F Tl Tl F F F F F F F F Tl Tl F F F F Tl Tl F F F F F F F F Tl Tl F F F F Tl Tl F F F F F F F F Tl Tl F F F F Tl Tl F F F F Se Sn Se Se Sn Se Se Sn Se Se Sn Se Se Sn Se Se Sn Se Se Sn Se Se Sn Se Se Sn Se Se Sn Se Se Sn Se Se Sn Se Se Sn Se Se Sn Se Se Sn Se Se Sn Se", "substrate_atoms": 80, "positions_from_the_learned_potential_A": [[1.75, 5.58, 7.03], [1.75, 1.9, 7.54], [3.82, 0.1, 7.76], [6.64, 0.09, 7.76], [1.74, 3.79, 8.41], [1.75, 7.29, 8.44], [3.97, 2.93, 8.74], [6.46, 2.92, 8.74], [3.16, 5.34, 9.1], [0.32, 5.34, 9.1], [5.23, 0.92, 9.22], [5.22, 4.47, 9.7], [2.99, 0.59, 10.12], [0.49, 0.59, 10.12], [5.22, 6.55, 10.26], [1.74, 3.13, 10.51], [5.21, 2.05, 11.05], [1.73, 6.14, 11.45], [3.94, 4.55, 11.56], [6.5, 4.55, 11.56], [1.74, 0.61, 12.01], [1.74, 4.16, 12.39], [3.95, 7.5, 12.62], [6.48, 7.5, 12.62], [3.02, 2.31, 12.73], [0.46, 2.31, 12.73], [5.22, 5.63, 13.0], [5.22, 1.59, 13.32], [3.02, 5.24, 13.85], [0.46, 5.24, 13.85], [5.22, 3.65, 13.97], [1.74, 0.14, 14.19], [5.22, 6.75, 14.86], [1.74, 3.24, 15.08], [3.94, 1.66, 15.2], [6.5, 1.66, 15.2], [1.74, 5.31, 15.73], [1.74, 1.26, 16.05], [3.94, 4.58, 16.32], [6.5, 4.58, 16.32], [3.02, 7.01, 16.42], [0.46, 7.01, 16.42], [5.22, 2.73, 16.7], [5.22, 6.29, 17.01], [3.02, 2.34, 17.54], [0.46, 2.34, 17.54], [5.22, 0.75, 17.66], [1.74, 4.84, 17.89], [5.22, 3.86, 18.55], [1.74, 0.34, 18.78], [3.94, 6.36, 18.9], [6.5, 6.36, 18.9], [1.74, 2.41, 19.43], [1.74, 5.96, 19.74], [3.93, 1.75, 20.06], [6.51, 1.73, 20.06], [2.98, 4.1, 20.17], [0.48, 4.1, 20.17], [5.21, 7.49, 20.3], [5.24, 3.46, 20.72], [3.02, 7.09, 21.17], [0.43, 7.09, 21.17], [5.19, 5.51, 21.3], [1.73, 1.91, 21.79], [5.17, 0.9, 22.24], [1.7, 5.2, 22.53], [3.99, 3.5, 22.64], [6.53, 3.4, 22.68], [1.72, 7.37, 22.95], [1.86, 3.28, 23.51], [3.58, 6.53, 23.81], [6.42, 6.22, 23.58], [2.91, 1.37, 24.13], [0.42, 0.95, 24.19], [5.33, 4.41, 24.27], [5.16, 0.34, 24.33], [3.32, 4.12, 25.05], [0.5, 3.97, 25.04], [5.26, 2.25, 25.24], [5.18, 6.18, 25.76], [4.73, 6.12, 48.97], [3.59, 4.22, 47.43], [5.92, 4.22, 45.88], [4.76, 6.11, 42.9], [3.62, 4.21, 41.35], [5.95, 4.21, 39.8], [4.76, 6.11, 36.77], [3.62, 4.21, 35.22], [5.95, 4.21, 33.67], [4.8, 6.12, 30.71], [3.69, 4.21, 29.14], [6.02, 4.18, 27.7], [4.73, 2.32, 48.97], [3.59, 0.42, 47.43], [5.92, 0.42, 45.88], [4.76, 2.31, 42.9], [3.62, 0.41, 41.35], [5.95, 0.41, 39.8], [4.76, 2.31, 36.77], [3.62, 0.41, 35.22], [5.95, 0.41, 33.67], [4.78, 2.31, 30.74], [3.66, 0.42, 29.16], [6.05, 0.45, 27.69], [1.25, 0.42, 48.97], [0.11, 6.12, 47.43], [2.44, 6.12, 45.88], [1.28, 0.41, 42.9], [0.14, 6.11, 41.35], [2.47, 6.11, 39.8], [1.28, 0.41, 36.77], [0.14, 6.11, 35.22], [2.47, 6.11, 33.67], [1.34, 0.4, 30.76], [0.22, 6.12, 29.16], [2.51, 6.12, 27.62], [1.25, 4.22, 48.97], [0.11, 2.32, 47.43], [2.44, 2.32, 45.88], [1.28, 4.21, 42.9], [0.14, 2.31, 41.35], [2.47, 2.31, 39.8], [1.28, 4.21, 36.77], [0.14, 2.31, 35.22], [2.47, 2.31, 33.67], [1.35, 4.22, 30.74], [0.22, 2.31, 29.21], [2.53, 2.31, 27.63]], "relaxed_positions_A": [[1.75, 5.58, 7.03], [1.75, 1.9, 7.54], [3.82, 0.1, 7.76], [6.64, 0.09, 7.76], [1.74, 3.79, 8.41], [1.75, 7.29, 8.44], [3.97, 2.93, 8.74], [6.46, 2.92, 8.74], [3.16, 5.34, 9.1], [0.32, 5.34, 9.1], [5.23, 0.92, 9.22], [5.22, 4.47, 9.7], [2.99, 0.59, 10.12], [0.49, 0.59, 10.12], [5.22, 6.55, 10.26], [1.74, 3.13, 10.51], [5.21, 2.05, 11.05], [1.73, 6.14, 11.45], [3.94, 4.55, 11.56], [6.5, 4.55, 11.56], [1.74, 0.61, 12.01], [1.74, 4.16, 12.39], [3.95, 7.5, 12.62], [6.48, 7.5, 12.62], [3.02, 2.31, 12.73], [0.46, 2.31, 12.73], [5.22, 5.63, 13.0], [5.22, 1.59, 13.32], [3.02, 5.24, 13.85], [0.46, 5.24, 13.85], [5.22, 3.65, 13.97], [1.74, 0.14, 14.19], [5.22, 6.75, 14.86], [1.74, 3.24, 15.08], [3.94, 1.66, 15.2], [6.5, 1.66, 15.2], [1.74, 5.31, 15.73], [1.74, 1.26, 16.05], [3.94, 4.58, 16.32], [6.5, 4.58, 16.32], [3.02, 7.01, 16.42], [0.46, 7.01, 16.42], [5.22, 2.73, 16.7], [5.22, 6.29, 17.01], [3.02, 2.34, 17.54], [0.46, 2.34, 17.54], [5.22, 0.75, 17.66], [1.74, 4.84, 17.89], [5.22, 3.86, 18.55], [1.74, 0.34, 18.78], [3.94, 6.36, 18.9], [6.5, 6.36, 18.9], [1.74, 2.41, 19.43], [1.74, 5.96, 19.74], [3.94, 1.72, 20.01], [6.52, 1.72, 20.02], [3.0, 4.11, 20.11], [0.47, 4.11, 20.12], [5.22, 7.47, 20.35], [5.23, 3.43, 20.71], [3.02, 7.12, 21.15], [0.45, 7.1, 21.17], [5.22, 5.5, 21.31], [1.75, 1.94, 21.71], [5.23, 0.94, 22.24], [1.76, 5.15, 22.43], [3.97, 3.45, 22.58], [6.51, 3.46, 22.59], [1.76, 7.26, 23.0], [1.81, 3.19, 23.5], [3.79, 6.43, 23.58], [6.63, 6.34, 23.64], [3.0, 1.22, 24.06], [0.5, 1.13, 24.04], [5.27, 4.46, 24.19], [5.23, 0.37, 24.36], [3.21, 4.11, 24.95], [0.45, 4.04, 24.94], [5.24, 2.35, 25.09], [5.12, 6.13, 25.66], [4.67, 6.15, 48.85], [3.53, 4.24, 47.31], [5.86, 4.24, 45.76], [4.7, 6.13, 42.78], [3.55, 4.24, 41.23], [5.88, 4.23, 39.67], [4.7, 6.13, 36.65], [3.55, 4.24, 35.1], [5.88, 4.23, 33.55], [4.73, 6.15, 30.54], [3.58, 4.23, 28.99], [5.91, 4.19, 27.52], [4.67, 2.34, 48.85], [3.53, 0.44, 47.31], [5.86, 0.44, 45.76], [4.7, 2.33, 42.78], [3.55, 0.44, 41.23], [5.88, 0.43, 39.67], [4.7, 2.33, 36.65], [3.55, 0.44, 35.1], [5.88, 0.43, 33.55], [4.71, 2.33, 30.57], [3.54, 0.44, 29.01], [5.93, 0.49, 27.49], [1.19, 0.44, 48.85], [0.05, 6.14, 47.31], [2.38, 6.14, 45.76], [1.22, 0.43, 42.78], [0.07, 6.14, 41.23], [2.41, 6.14, 39.67], [1.22, 0.43, 36.65], [0.07, 6.14, 35.1], [2.41, 6.14, 33.55], [1.24, 0.42, 30.58], [0.12, 6.13, 28.98], [2.41, 6.14, 27.43], [1.19, 4.25, 48.85], [0.05, 2.34, 47.31], [2.38, 2.34, 45.76], [1.22, 4.23, 42.78], [0.07, 2.34, 41.23], [2.41, 2.33, 39.67], [1.22, 4.23, 36.65], [0.07, 2.34, 35.1], [2.41, 2.33, 33.55], [1.27, 4.26, 30.58], [0.13, 2.35, 29.06], [2.41, 2.33, 27.46]], "largest_force_eV_per_A": 0.063}, "notes_on_the_results": {"warnings": ["TlF₃'s bare levels, and so the dipole, are those of its partly filled plane, and may be far from a real surface's. So may the line-up, where the crystals hardly bond.", "In r²SCAN's narrower gaps the two crystals' bands overlap, so charge that passes between them may make the offsets too small.", "The calculated cell of TlF₃ differs in shape from its measured one by over 5%, so the fit and the strains may not be the real crystal's."]}, "run_times": ["structure search with the learned potential PET-MAD and D3 (128 atoms): 727 s on 16 vCPUs (AMD EPYC).", "r²SCAN+rVV10 potentials and edges of a bulk crystal in our DFT code, 2 runs (3 to 16 atoms): 5 s each on 16 vCPUs (AMD EPYC, Intel Xeon).", "HSE06 band edges of a bulk crystal in our DFT code, 2 runs (3 to 16 atoms): 6 to 10 s each on 16 vCPUs (AMD EPYC).", "r²SCAN+rVV10 relaxation of a slab in our DFT code, 3 runs (48 to 128 atoms): 53 to 647 s each on 16 vCPUs (Intel Xeon).", "r²SCAN+rVV10 single point of a slab in our DFT code, 3 runs (48 to 128 atoms): 61 to 295 s each on 16 vCPUs (Intel Xeon)."]}